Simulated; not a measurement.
{"formula": "CaBrF", "space_group": "P4/nmm", "property": "band gap", "method": {"name": "HSE06, without phonons or spin–orbit coupling, but for the values that name the coupling", "program": "dft"}, "notes": ["HSE06's band edges were sought on its k-mesh, at points where the ground state's bands lie at or near their edges, and where its own levels pointed to a narrower gap. So a place that symmetry doesn't fix is usually taken from those bands, and is only rough.", "The change that spin–orbit coupling makes to the gap is from HSE06 made self-consistent with it.", "Coordinates of k are in the reciprocal axes of the conventional cell."], "structure": {"origin_choice": 2, "cell": {"a": 3.855, "c": 7.993}, "sites": [["Ca", "2c", 0.25, 0.25, 0.1642], ["Br", "2c", 0.25, 0.25, 0.6665], ["F", "2a", 0.75, 0.25, 0]], "relaxed_in": "r²SCAN+rVV10", "starting_structure": "a calculated one, made by putting other elements into a structure from the Materials Project or the Crystallography Open Database and relaxing it with the learned potential PET-OMat"}, "values": {"band_gap_eV": 6.59, "gap_type": "indirect, but nearly direct", "valence_top_at": "near k = (0.09, 0.09, 0)", "conduction_bottom_at": "Γ", "least_direct_gap_eV": 6.6, "least_direct_gap_at": "Γ", "band_gap_with_spin_orbit_eV": 6.42, "gap_type_with_spin_orbit": "direct", "valence_top_with_spin_orbit_at": "Γ", "least_direct_gap_with_spin_orbit_eV": 6.42}, "ground_state": {"method": "r²SCAN+rVV10", "program": "dft", "energy_above_hull_meV_per_atom": 0, "band_gap_eV": 5.73, "magnetic_order": "none"}, "notes_on_the_results": {"notes": ["At their nearest, the two edges' k-points lie 0.21 Å⁻¹ apart."], "on_the_method": {"known_error": "In our tests on 19 halides to which it gave over 6 eV, HSE06 was 2 eV narrower than the measured gap on average."}}, "run_times": {"this_property": ["HSE06 single point with band energies (6 atoms, 75 k-points, bands at 4 k-points): 9 s on 16 vCPUs (AMD EPYC).", "r²SCAN+SOC single point with band energies (6 atoms, 75 k-points, with a search for the band edges over many further k-points): 7 s on 16 vCPUs (AMD EPYC).", "HSE06+SOC single point with band energies (6 atoms, 75 k-points, bands at 1 k-point): 30 s on 16 vCPUs (AMD EPYC).", "r²SCAN single point, 2 runs (6 atoms): 3 s (72 k-points) and 5 s (294 k-points) on 4 vCPUs (AMD EPYC).", "r²SCAN single point with band energies, 2 runs (6 atoms, 72 k-points): 4 s (bands at 10 k-points) and 8 s (bands at 70 k-points) on 4 vCPUs (AMD EPYC).", "Together these used 14 vCPU-minutes."]}}